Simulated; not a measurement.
{"formula": "Hf2In4Ga", "space_group": "P4/mbm", "property": "optical response and colour of a metal", "method": {"name": "r²SCAN", "program": "dft", "known_error": "In our tests on 21 metals, its reflectance near 633 nm missed the measured one by 4 percentage points in the median, but by 19 to 28 in copper, TiN and AuAl₂, and in an earlier test by 38 in VN."}, "notes": ["The spectrum is that of independent particles, without local fields or spin–orbit coupling. The free electrons' damping isn't calculated, but taken as 0.1 eV. The transitions between bands are smeared by 0.1 eV, and their lifetimes, which would smooth peaks and dips, are left out.", "A reflectance is a flat surface's at normal incidence, and the colour is that of its mirror reflection in daylight. They and ε are means over polarisations. The film is free-standing and has that mean ε, and the sunlight is AM1.5G. The sphere is far smaller than the wavelength, and a value for a range is a mean over photon energy.", "The lowest plasmon is taken as the first energy at which ε₁ rises through zero with an ε₂ under 2, or under 5 if that zero is sharp. The strongest peak of energy loss can lie far higher. Over 8 eV ε₁ often grazes zero, so the plasmon can be many eV wide, and another zero could have counted. Its energy hasn't been tested against measurement."], "structure": {"cell": {"a": 10.124, "c": 3.035}, "sites": [["Hf", "4g", 0.1694, 0.6694, 0], ["In", "8j", 0.0674, 0.2103, 0.5], ["Ga", "2c", 0, 0.5, 0.5]], "relaxed_in": "r²SCAN", "starting_structure": "a calculated one, made by putting other elements into a structure from the Materials Project or the Crystallography Open Database and relaxing it with the learned potential PET-OMat"}, "values": {"unscreened_plasma_energy_of_free_electrons_eV": 3.4, "least_unscreened_plasma_energy_over_polarisations_eV": 2.26, "polarisation_of_plasmon_and_onset": "along c", "lowest_plasmon_eV": 13.6, "interband_onset_eV": null, "reflectance_percent": {"450 nm": 54, "550 nm": 54, "633 nm": 54, "650 nm": 55}, "permittivity_at_633_nm": {"ε1": 1.8, "ε2": 21}, "interband_ε2": {"0.5 eV": 62, "0.75 eV": 40, "1 eV": 43, "1.25 eV": 32, "1.5 eV": 31, "2 eV": 21, "3 eV": 18, "5 eV": 9.1}, "colour_CIELAB": {"L*": 78, "a*": -1, "b*": 0, "C*": 1}, "sunlight_absorbed_by_an_opaque_piece_percent": 41, "daylight_through_a_10_nm_film_percent": 20, "width_of_hyperbolic_range_eV": 0.0, "absorption_of_a_small_sphere_in_water_um2_per_um3": {"400 to 700 nm": 13, "700 to 1350 nm": 4.5}, "mean_interband_ε2_from_800_to_2500_nm": 39}, "ground_state": {"method": "r²SCAN", "program": "dft", "energy_above_hull_meV_per_atom": 13, "magnetic_order": "none"}, "notes_on_the_results": {"notes": ["The free electrons' plasma energy is 3.40 eV (2.3 across c and 4.9 along c). The plasmon is given for light polarised along c, where the crystal conducts best. That polarisation's ε₁ first rises through zero at 1.21 eV, but with an ε₂ of 18 that is too damped to count as a plasmon. The lowest zero that is sharp, or has little loss, is the plasmon at 13.60 eV.", "For light polarised along c, the ε₂ of the transitions between bands is already over 1 at 0.3 eV, the lowest energy that is looked at, so no onset is given. A clear window, in which it stays under 1 just above the plasmon, is looked for only where the plasmon lies under 5 eV.", "At 633 nm, by axis, ε is −1.1 + 19i across c and 7.5 + 26i along c.", "The absorption of a small sphere of it in water has no strong, clear peak between 0.5 and 5 eV, but rises to 57 μm² per μm³ by 5 eV. The sphere's plasmon needs ε₁ near −3.5 and a small ε₂.", "From 0.3 eV, the lowest energy that is looked at, to 1.20 eV, ε₁ is negative for one polarisation and positive for another, and that is the widest of several such stretches. But to count as hyperbolic it has to be larger in size than ε₂ in both, and no such range is 0.05 eV wide. Within that stretch it comes nearest at 0.72 eV, where ε is 30 + 43i across c and −49 + 41i along c."]}, "run_times": {"this_property": ["r²SCAN single point with independent-particle optics (14 atoms, 180 k-points, 90-point k-mesh for the optics, 227 bands, k·p interpolation between the k-points): 2.9 min on 4 vCPUs (Intel Xeon)."]}}